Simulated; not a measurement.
{"material": "GaN with Li on 12.5% of the cation sites and Hf on 25% of the cation sites, stress-free", "wanted": "its permittivity, stiffness and piezoelectric constants", "series": ["GaN with 6 Li on cation sites and 12 X on cation sites, in a cell of 48 formula units, stress-free: the element X changes", "GaN with n Li on cation sites and 2n Hf on cation sites, in a cell of 48 formula units, stress-free: the number n changes"], "method": "Plane-wave PAW DFT in our DFT code, at 0 K, in a neutral periodic cell of 48 formula units, Ga30Hf12Li6N48, with a smooth cutoff centred at 570 eV (510 in HSE06). Structures were searched with the learned potential PET-MAD, and relaxed on the forces of r²SCAN+rVV10. The cations are in one fixed quasi-random arrangement. The cell's a and c are relaxed, and it keeps its hexagonal shape. Values in r²SCAN, PBEsol, LDA and HSE06 are each relaxed again in that functional, on its own lattice. Gaps are between the last filled and the first empty level on four k-points that include Γ, after a search for lower electronic states. Optical permittivities and Born charges are by perturbation theory, on k-points that our DFT code refines. The ions' harmonic response, the stiffness and the Berry phases are by finite differences on a shifted 2×2×2 k-mesh, and in HSE06 on those four points.", "definitions": "Permittivities are relative and at fixed strain, stiffnesses are at fixed field, and piezoelectric constants are the proper ones. All are those of one domain, with no part from moving walls, hopping defects or a change of phase. Axis 3 is c, from a cation to the anion that it bonds along c, and the tensors are averaged about it. d33f = e33/C33 and e31f = e31 − e33·C13/C33 are a clamped film's, kt² = e33²/(e33² + ε₀·ε33·C33), and the sound speed is the longitudinal one at open circuit. The effective polar frequency is that at which one vibration with all the Born charges' strength would give the ions' part of the permittivity. The shifts are means along axis 3, for a field or a strain along it, and linearity is tested only there. Coordinations are Hoppe's effective ones.", "known_errors": ["Mean errors of r²SCAN+rVV10 against measurements at room temperature, with marks that were set beforehand: undoped wurtzites' stiffness, 5% on 15 values (mark 10%); undoped wurtzites' piezoelectric constants, 17% on 6 values (mark 20%); undoped wurtzites' static permittivity, 8% on 5 values (mark 15%); d33 in wurtzite alloys other than AlScN, 57% on 4 values (mark 30%), which misses; their gain in d33, 37% on 6 changes with doping (mark 50%); wurtzites' optical permittivity, 12% on 11 values (mark 10%) and 37% on 5 changes with doping (mark 50%), which misses.", "For GaN alone, the sizes were off by these amounts: static permittivity +0 to +1% (2 values); stiffness −2 to +5% (5 values); optical permittivity +1% (1 value).", "Most alloys' measured values are films' or resonators', and laboratories differ by up to about half, so that error may not all be the method's. Strained films, GaN's piezoelectric constants and hosts other than AlN, GaN and ZnO weren't checked against measurements.", "Against denser k-meshes, in three alloys, the semilocal permittivities, stiffnesses and e33 moved by 0.2% at most, and the shears' e by under 2%.", "In 8 polar cells VASP, along our DFT code's patterns of shifts, differed on average by 12.6% in the ions' part of ε33, 1.2% in e33 and 0.3% in C33.", "In 12 nitride alloys, the standard deviation between two or three quasi-random arrangements was 0 to 8% in e33, 1 to 12% in d33f and 0 to 5% in ε33."], "phases": {"wurtzite": {"static_permittivity_33": {"r²SCAN+rVV10": 16.83, "r²SCAN": 16.2, "PBEsol": 18.45, "LDA": 18.33, "HSE06": 16.82}, "static_permittivity_11": {"r²SCAN+rVV10": 10.58, "r²SCAN": 10.64, "PBEsol": 11.24, "LDA": 10.97, "HSE06": 10.35}, "optical_permittivity_33": {"r²SCAN+rVV10": 6.06, "r²SCAN": 6.01, "PBEsol": 6.67, "LDA": 6.58, "HSE06": 5.64}, "optical_permittivity_11": {"r²SCAN+rVV10": 5.75, "r²SCAN": 5.71, "PBEsol": 6.27, "LDA": 6.21, "HSE06": 5.37}, "e33_C_per_m2": {"r²SCAN+rVV10": 2.76, "r²SCAN": 2.44, "PBEsol": 2.84, "LDA": 2.88, "HSE06": 2.69}, "e31_C_per_m2": {"r²SCAN+rVV10": -0.52, "r²SCAN": -0.47, "PBEsol": -0.52, "LDA": -0.57, "HSE06": -0.48}, "e15_C_per_m2": {"r²SCAN+rVV10": -0.2, "r²SCAN": -0.17, "PBEsol": -0.19, "LDA": -0.22, "HSE06": -0.17}, "d33_pm_per_V": {"r²SCAN+rVV10": 29.7, "r²SCAN": 25.7, "PBEsol": 34.6, "LDA": 30.6, "HSE06": 30.6}, "d31_pm_per_V": {"r²SCAN+rVV10": -9.8, "r²SCAN": -8.5, "PBEsol": -11.3, "LDA": -10.4, "HSE06": -9.8}, "d15_pm_per_V": {"r²SCAN+rVV10": -2.6, "r²SCAN": -2.3, "PBEsol": -2.7, "LDA": -2.9, "HSE06": -2.1}, "d33f_pm_per_V": {"r²SCAN+rVV10": 16.78, "r²SCAN": 14.88, "PBEsol": 18.94, "LDA": 17.05, "HSE06": 17.31}, "e31f_C_per_m2": {"r²SCAN+rVV10": -2.34, "r²SCAN": -2.03, "PBEsol": -2.47, "LDA": -2.47, "HSE06": -2.3}, "thickness_coupling_kt2_percent": {"r²SCAN+rVV10": 23.7, "r²SCAN": 20.2, "PBEsol": 24.8, "LDA": 23.2, "HSE06": 23.8}, "C33_GPa": {"r²SCAN+rVV10": 165, "r²SCAN": 164, "PBEsol": 150, "LDA": 169, "HSE06": 155}, "C11_GPa": {"r²SCAN+rVV10": 259, "r²SCAN": 256, "PBEsol": 244, "LDA": 258, "HSE06": 260}, "C12_GPa": {"r²SCAN+rVV10": 123, "r²SCAN": 117, "PBEsol": 116, "LDA": 126, "HSE06": 118}, "C13_GPa": {"r²SCAN+rVV10": 109, "r²SCAN": 105, "PBEsol": 103, "LDA": 111, "HSE06": 105}, "C44_GPa": {"r²SCAN+rVV10": 77, "r²SCAN": 76, "PBEsol": 72, "LDA": 75, "HSE06": 79}, "sound_speed_along_c_km_per_s": {"r²SCAN+rVV10": 5.54, "r²SCAN": 5.44, "PBEsol": 5.34, "LDA": 5.52, "HSE06": 5.41}, "gap_eV": {"r²SCAN+rVV10": 1.99, "r²SCAN": 1.94, "PBEsol": 1.57, "LDA": 1.71, "HSE06": 2.74}, "lattice_constants_A": {"r²SCAN+rVV10": [3.315, 5.113], "r²SCAN": [3.32, 5.144], "PBEsol": [3.319, 5.115], "LDA": [3.29, 5.056], "HSE06": [3.326, 5.128]}, "what_explains_them_in_r²SCAN+rVV10": {"c_over_a": 1.542, "mean_u": 0.3928, "least_and_most_buckling_of_a_column_A": [0.34, 0.64], "volume_per_cation_site_A3": 24.33, "density_g_per_cm3": 7.034, "by_element": {"Ga": {"coordination": 3.9, "bond_A": 1.956, "bader_charge_e": 1.65, "born_charge_11_33_e": [2.74, 2.89], "shift_against_N_pm_per_MV_per_cm": 0.34, "shift_against_N_pm_per_percent_of_strain": 0.91}, "Li": {"coordination": 3.8, "bond_A": 2.082, "bader_charge_e": 0.88, "born_charge_11_33_e": [0.95, 1.04], "shift_against_N_pm_per_MV_per_cm": 0.82, "shift_against_N_pm_per_percent_of_strain": 1.64}, "Hf": {"coordination": 4.0, "bond_A": 2.044, "bader_charge_e": 2.33, "born_charge_11_33_e": [3.54, 4.18], "shift_against_N_pm_per_MV_per_cm": 0.65, "shift_against_N_pm_per_percent_of_strain": 3.09}, "N": {"coordination": 3.9, "bond_A": 1.989, "bader_charge_e": -1.72, "born_charge_11_33_e": [-2.72, -2.98]}}, "largest_shear_stress_that_the_held_shape_leaves_GPa": 0.3, "effective_polar_frequency_11_33_per_cm": [523, 382], "ions'_part_of_the_permittivity_33": {"linear": 10.77, "between fields of ±1 MV/cm": 10.79}, "with_the_ions_clamped": {"e33_C_per_m2": -0.76, "C33_GPa": 371}, "ions'_part_of_e33_C_per_m2": {"linear": 3.52, "between strains of ±0.5%": 3.5}}}}, "changes": {"from": "GaN, stress-free", "the wurtzite phase's static permittivity along c": {"r²SCAN+rVV10": 6.29, "r²SCAN": 5.57, "PBEsol": 7.26, "LDA": 7.63, "HSE06": 6.54, "methods_agree_on_the_sign": "yes"}, "the wurtzite phase's e33, in C/m²": {"r²SCAN+rVV10": 1.97, "r²SCAN": 1.71, "PBEsol": 2.09, "LDA": 2.07, "HSE06": 1.92, "methods_agree_on_the_sign": "yes"}, "the wurtzite phase's d33 with its plane clamped, in pm/V": {"r²SCAN+rVV10": 14.82, "r²SCAN": 13.06, "PBEsol": 16.98, "LDA": 15.07, "HSE06": 15.39, "methods_agree_on_the_sign": "yes"}, "the wurtzite phase's thickness coupling kt², in %": {"r²SCAN+rVV10": 22.1, "r²SCAN": 18.8, "PBEsol": 23.3, "LDA": 21.5, "HSE06": 22.2, "methods_agree_on_the_sign": "yes"}, "the wurtzite phase's C33, in GPa": {"r²SCAN+rVV10": -239, "r²SCAN": -235, "PBEsol": -232, "LDA": -240, "HSE06": -246, "methods_agree_on_the_sign": "yes"}}, "r²SCAN+rVV10_structure_of_the_wurtzite_phase": {"cell_A": [[9.946, 0.0, 0.0], [0.0, 11.485, 0.0], [0.0, 0.0, 10.225]], "fractional_positions": {"Ga": "0.0007 0.0091 0.0143; 0.1652 0.2435 0.0011; 0.9972 0.0045 0.4969; 0.1522 0.2475 0.5089; 0.0001 0.1672 0.7498; 0.1668 0.4091 0.7485; 0.0064 0.6809 0.2613; 0.1558 0.9129 0.2527; 0.9928 0.5028 0.5082; 0.0014 0.6714 0.7368; 0.1598 0.9180 0.7449; 0.3299 0.1670 0.2561; 0.5043 0.4131 0.2588; 0.5047 0.2476 0.5075; 0.3376 0.5043 0.0156; 0.5005 0.7388 0.0312; 0.5026 0.9209 0.2493; 0.5004 0.9059 0.7448; 0.8360 0.2464 0.0065; 0.6708 0.1646 0.2593; 0.6738 0.0019 0.5063; 0.8382 0.2448 0.5047; 0.6719 0.1656 0.7448; 0.8297 0.4119 0.7469; 0.6598 0.5027 0.0045; 0.8394 0.9163 0.2575; 0.6756 0.5029 0.5030; 0.8358 0.7458 0.4991; 0.6668 0.6735 0.7475; 0.8406 0.9171 0.7426", "Li": "0.9984 0.1598 0.2565; 0.1664 0.7508 0.5118; 0.3291 0.1695 0.7472; 0.3271 0.6776 0.2484; 0.3387 0.6711 0.7361; 0.6697 0.6665 0.2533", "Hf": "0.1602 0.4084 0.2396; 0.9959 0.4920 0.9782; 0.1734 0.7493 0.9711; 0.3340 0.0021 0.9938; 0.5009 0.2538 0.0012; 0.3284 0.0051 0.5050; 0.4984 0.4211 0.7403; 0.3262 0.5005 0.4846; 0.5076 0.7492 0.4710; 0.6711 0.9977 0.9946; 0.8265 0.4175 0.2511; 0.8315 0.7500 0.0065", "N": "0.9962 0.9954 0.1964; 0.1734 0.2417 0.1882; 0.9955 0.1663 0.4512; 0.1456 0.4117 0.4397; 0.9985 0.0035 0.6920; 0.1549 0.2523 0.6962; 0.9976 0.1696 0.9439; 0.1781 0.4115 0.9501; 0.9934 0.5065 0.1777; 0.1527 0.7577 0.1761; 0.9946 0.6598 0.4482; 0.1598 0.9268 0.4418; 0.9973 0.4988 0.7064; 0.1618 0.7541 0.7401; 0.9923 0.6611 0.9386; 0.1582 0.9315 0.9434; 0.3338 0.0035 0.1973; 0.5016 0.2448 0.2021; 0.3310 0.1815 0.4484; 0.5129 0.4133 0.4531; 0.3343 0.9902 0.7033; 0.5137 0.2502 0.6984; 0.3329 0.1721 0.9486; 0.4963 0.4241 0.9433; 0.3387 0.4842 0.2077; 0.5061 0.7620 0.2145; 0.3345 0.6657 0.4495; 0.5075 0.9340 0.4417; 0.3213 0.4890 0.6832; 0.5183 0.7543 0.6770; 0.3482 0.6595 0.9594; 0.5036 0.9047 0.9427; 0.6708 0.0037 0.1936; 0.8209 0.2508 0.1918; 0.6693 0.1660 0.4492; 0.8329 0.4115 0.4530; 0.6698 0.9996 0.7011; 0.8328 0.2492 0.6968; 0.6723 0.1684 0.9402; 0.8169 0.4086 0.9423; 0.6561 0.4918 0.1897; 0.8410 0.7543 0.1985; 0.6800 0.6578 0.4478; 0.8318 0.9152 0.4483; 0.6766 0.5063 0.6956; 0.8353 0.7521 0.6965; 0.6608 0.6625 0.9449; 0.8448 0.9202 0.9382"}}, "run_times": ["one phase's search with PET-MAD, and its r²SCAN+rVV10 relaxations in our DFT code, 2 runs (96 atoms): 159 to 220 s each on 8 vCPUs (AMD EPYC).", "r²SCAN+rVV10 relaxations and responses to fields and strains, for 1 phase, in our DFT code (96 atoms): 3,643 s on 16 vCPUs (AMD EPYC).", "the phases relaxed again in r²SCAN, in our DFT code, with steps from PET-MAD (96 atoms): 77 s on 8 vCPUs (Intel Xeon).", "r²SCAN relaxations and responses to fields and strains, for 1 phase, in our DFT code (96 atoms): 5,430 s on 16 vCPUs (Intel Xeon).", "the phases relaxed again in PBEsol, in our DFT code, with steps from PET-MAD (96 atoms): 42 s on 8 vCPUs (Intel Xeon).", "PBEsol relaxations and responses to fields and strains, for 1 phase, in our DFT code (96 atoms): 2,764 s on 16 vCPUs (Intel Xeon).", "the phases relaxed again in LDA, in our DFT code, with steps from PET-MAD (96 atoms): 64 s on 8 vCPUs (Intel Xeon).", "LDA relaxations and responses to fields and strains, for 1 phase, in our DFT code (96 atoms): 2,481 s on 16 vCPUs (Intel Xeon).", "HSE06 relaxations and responses to fields and strains, for 1 phase, in our DFT code (96 atoms): 15,878 s on 16 vCPUs (Intel Xeon)."]}